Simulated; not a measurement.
{"formula": "Ca4Bi2S", "space_group": "I4/mmm", "property": "band gap", "method": {"name": "HSE06, without phonons or spin–orbit coupling, but for the values that name the coupling", "program": "dft", "known_error": "In our tests on 56 compounds of Tl, Pb or Bi, HSE06 without spin–orbit coupling missed the measured gap by 0.5 eV on average, and was usually too wide."}, "notes": ["The change that spin–orbit coupling makes to the gap is from HSE06 made self-consistent with it.", "The gap with the coupling is the one to compare with measurement.", "In our tests on 16 gaps under 4 eV, HSE06 with the coupling was 0.2 eV narrower than measured on average, and it can be 1 eV narrower in an ionic crystal."], "caution": "Some of these results are doubtful; see the notes after them.", "structure": {"cell": {"a": 5.158, "c": 16.566}, "sites": [["Ca", "4c", 0, 0.5, 0], ["Ca", "4e", 0, 0, 0.1738], ["Bi", "4e", 0, 0, 0.3641], ["S", "2a", 0, 0, 0]], "relaxed_in": "r²SCAN+rVV10", "starting_structure": "a calculated one from the Alexandria database"}, "values": {"band_gap_eV": 1.13, "gap_type": "direct", "valence_top_at": "Γ", "conduction_bottom_at": "Γ", "least_direct_gap_eV": 1.13, "band_gap_with_spin_orbit_eV": 0.64, "least_direct_gap_with_spin_orbit_eV": 0.64}, "ground_state": {"method": "r²SCAN+rVV10", "program": "dft", "energy_above_hull_meV_per_atom": 64, "band_gap_eV": 1.06, "band_gap_with_spin_orbit_eV": 0.61, "magnetic_order": "none"}, "notes_on_the_results": {"notes": ["In so narrow a gap the coupling may have inverted the bands, which this calculation doesn't check."]}, "run_times": {"this_property": ["HSE06 single point with band energies, 2 runs (7 atoms, bands at 1 k-point): 13 s (25 k-points) and 16 s (64 k-points) on 16 vCPUs (AMD EPYC).", "HSE06+SOC single point with band energies (7 atoms, 25 k-points, bands at 1 k-point): 82 s on 16 vCPUs (AMD EPYC).", "Together these used 30 vCPU-minutes."]}}